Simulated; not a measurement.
{"formula": "Hf3Pt4Bi2Sb2", "space_group": "I-42m", "property": "elastic stiffness", "method": {"name": "r²SCAN, from the stresses under strains of about 1% with the atoms relaxed, at 0 K", "program": "dft", "known_error": "In our tests of r²SCAN on semiconductors and insulators without moments, the bulk modulus was typically 6% from the measured one (167 crystals), and the shear modulus 4%, mostly too high (57)."}, "notes": ["The constants are the independent ones, in Voigt's notation, with x along a and y in the plane of a and b.", "The first three moduli are a polycrystal's, as Hill's means of Reuss's and Voigt's bounds, and they give the sound speeds and the Debye temperature. The hydrostatic bulk modulus is a single crystal's, in the limit of zero pressure. The minimum conductivity is Cahill's estimate of what vibrations alone would carry in the same solid fully disordered, at high temperature, and isn't the crystal's.", "An elastically stable crystal can still have unstable vibrations.", "The values leave out spin–orbit coupling.", "The remaining notes are on the crystal's structure and ground state.", "Without spin–orbit coupling, the gap in r²SCAN of a compound of Pb, Bi or Po can be far wider than the real one, as it is in PbTe and Bi₂Te₃."], "structure": {"cell": {"a": 6.406, "c": 12.699}, "sites": [["Hf", "2a", 0, 0, 0], ["Hf", "4d", 0, 0.5, 0.25], ["Pt", "8i", 0.2323, 0.2323, 0.1354], ["Bi", "4c", 0, 0.5, 0], ["Sb", "4e", 0, 0, 0.2668]], "relaxed_in": "r²SCAN", "starting_structure": "a calculated one from the Open Quantum Materials Database"}, "values": {"bulk_modulus_GPa": 120, "shear_modulus_GPa": 48.8, "young_modulus_GPa": 129, "poisson_ratio": 0.32, "elastically_stable": true, "elastic_constants_GPa": {"C11": 175, "C12": 95.6, "C13": 92.7, "C33": 170, "C44": 52.9, "C66": 62.5}, "density_g_per_cm3": 12.6, "hydrostatic_bulk_modulus_GPa": 120, "bulk_modulus_bounds_GPa": [120, 120], "shear_modulus_bounds_GPa": [48.1, 49.6], "universal_anisotropy_index": 0.16, "bulk_over_shear_modulus": 2.46, "young_moduli_along_x_y_z_GPa": [108, 108, 107], "linear_compressibilities_along_x_y_z_per_TPa": [2.69, 2.69, 2.94], "longitudinal_sound_speed_km_per_s": 3.83, "transverse_sound_speed_km_per_s": 1.97, "mean_sound_speed_km_per_s": 2.21, "debye_temperature_K": 229, "minimum_lattice_thermal_conductivity_W_per_m_K": 0.52}, "ground_state": {"method": "r²SCAN", "program": "dft", "energy_above_hull_meV_per_atom": 21, "magnetic_order": "none"}, "run_times": {"this_property": ["r²SCAN relaxation in a fixed cell for the elastic constants, 5 runs (11 atoms, 200 k-points): from 21 s (3 steps) to 51 s (5 steps) on 16 vCPUs (AMD EPYC), summing to 3.1 min."]}}